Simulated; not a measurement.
{"formula": "NaCuHf2Se5", "space_group": "Cmcm", "property": "electric field gradients and quadrupole couplings", "method": {"name": "r²SCAN", "program": "dft", "known_error": "In our tests on 74 crystals, 83 quadrupole couplings of various elements lay typically 10% from the measured ones, and within 25% four times in five, though small ones can be far off."}, "notes": ["The gradients are for atoms at rest. Vzz is the tensor's principal value of largest size. A coupling is the size of eQVzz/h, for the isotope's tabulated quadrupole moment Q (Stone, IAEA, INDC(NDS)-0833, 2021). A site's number counts its element's sites in the structure's order.", "Spin–orbit coupling is left out, which can move the gradients at and beside Hf. In our tests it moved some heavy elements' by next to nothing, and Bi's in Bi₂Se₃ by over half.", "The remaining notes are on the crystal's structure and ground state.", "r²SCAN puts Cu's and Ag's filled d levels too high, so such a compound's gap is typically 0.6 to 1.1 eV too narrow, and can close."], "structure": {"cell": {"a": 3.795, "b": 13.787, "c": 16.299}, "sites": [["Na", "4c", 0, 0.0292, 0.25], ["Cu", "4c", 0, 0.3159, 0.25], ["Hf", "8f", 0, 0.2127, 0.599], ["Se", "4c", 0, 0.7038, 0.25], ["Se", "8f", 0, 0.1576, 0.0586], ["Se", "8f", 0, 0.4181, 0.1307]], "relaxed_in": "r²SCAN", "starting_structure": "a measured one from the Crystallography Open Database"}, "values": {"sites": {"Na": {"Vzz_1e21_V_per_m2": 0.186, "asymmetry": 0.19, "isotope": "23Na", "quadrupole_coupling_size_MHz": 0.468, "highest_NQR_line_MHz": 0.235}, "Cu": {"Vzz_1e21_V_per_m2": -0.85, "asymmetry": 0.02, "Vzz_axis": "along b", "isotope": "63Cu", "quadrupole_coupling_size_MHz": 4.53, "highest_NQR_line_MHz": 2.27}, "Hf": {"Vzz_1e21_V_per_m2": 5.3, "asymmetry": 0.73, "isotope": "177Hf", "quadrupole_coupling_size_MHz": 432, "highest_NQR_line_MHz": 87.2}, "Se1": {"Vzz_1e21_V_per_m2": -2.37, "asymmetry": 0.63}, "Se2": {"Vzz_1e21_V_per_m2": -1.27, "asymmetry": 0.4}, "Se3": {"Vzz_1e21_V_per_m2": 10.4, "asymmetry": 0.27}}}, "ground_state": {"method": "r²SCAN", "program": "dft", "energy_above_hull_meV_per_atom": 0, "magnetic_order": "none"}, "notes_on_the_results": {"notes": ["By Löwdin's projections, Cu's d orbitals hold 9.75 electrons, and dxy + dx²−y² − (dxz + dyz)/2 − dz² is −0.01, with z along the axis of Vzz. These counts move charge from anions to cations, so they compare only between sites with like neighbours, and to about 0.03 electron. A positive imbalance makes Vzz more positive, but uneven p orbitals, which aren't counted, often outweigh it."]}, "run_times": {"this_property": ["r²SCAN single point with electric field gradients (18 atoms, 120 k-points): 55 s on 4 vCPUs (AMD EPYC).", "r²SCAN single point (18 atoms, 120 k-points): 67 s on 4 vCPUs (AMD EPYC).", "Together these used 8.1 vCPU-minutes."]}}